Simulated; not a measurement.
{"step": "HCHO* → CH2* + O*", "face": "Mo(111)", "about": "Part of a network of reactions for the thermal atomic layer deposition of Mo on itself. The slab was cut from the crystal at rev-vdW-DF2's lattice (a = 3.149 Å), and is 9.7 Å thick, with its lowest 50% of atoms held. In rev-vdW-DF2 its surface energy is 8% above that of the lowest face that was tried, (110). In rev-vdW-DF2's tests of this slab with Cl, CO and an adatom, a finer k-mesh than the energies' moved an energy of adsorption by up to 0.03 eV (1.5%), a wider cell (where the site was the same) by 0.010 eV (0.6%), and more held layers by 0.06 eV (3.7%), where the percentages are of those energies' mean size.", "method": "Plane-wave PAW DFT in our DFT code. rev-vdW-DF2 made the structures and vibrations, from starts that learned potentials proposed, and r²SCAN+rVV10, optB88-vdW and RPBE are single points on those structures. optB88-vdW is close kin to rev-vdW-DF2, so their agreement shows little, and RPBE has no dispersion, so it binds large fragments too weakly. A star marks what is adsorbed. Each fragment is alone in its cell on a clean face, where a film that grows is crowded and rough. Energies are electronic, with no zero-point energy unless they say so. The slab is Mo84, with its lowest 42 atoms held, in a cell of 1.20 nm² by 25 Å, with a dipole correction. Its k-mesh is 2×2 shifted for structures and 3×3 shifted for energies, which are extrapolated from a Gaussian smearing of 0.2 eV. Each energy had a search for lower electronic states. rev-vdW-DF2's also tested for a magnet, and the other methods have spin only where it found one. Wavenumbers are with the slab held still, so by the reduced mass the stretch of a bond to one of its atoms is too low, by up to about half where that atom is much the lighter. Reactants and products are each at their lowest found, and apart, from runs that aren't among those timed here. Free molecules and solids were relaxed in rev-vdW-DF2 too, in cells and meshes of their own, and each method has one cutoff for them and the slab. Atoms count as bonded within 1.22 times the sum of their covalent radii plus 0.1 Å, and hollows of different stacking aren't told apart.", "search": "The learned potential PET-MAD began 18 scans and 40 guesses with the bonds half made, and refined the lowest, which it also tried at 24 other places. Another learned potential climbed from 32 copies of the lowest tops. DFT tried 4 of the lowest paths, and a lower one may exist. Moves between sites and conformers are taken to be faster than the step. One calculator jumped between all these structures, which is the likely cause of any warning on its trajectory's energy.", "known_errors": ["Against 15 barriers of small molecules on Ru, Rh, Ir and NiAl, derived from measurements (three are those of functionals that match molecular beams, one of them RPBE), the mean absolute error was 0.41 eV (46% of the mean size) in rev-vdW-DF2, 0.50 (55%) in r²SCAN+rVV10, 0.35 (39%) in optB88-vdW and 0.16 (18%) in RPBE. On average rev-vdW-DF2 put the 7 from the gas 0.56 eV (77%) too low, the 5 splittings on the surface 0.29 eV (31%) too low and the 3 recombinations 0.28 eV (22%) too high. In rev-vdW-DF2, 29 differences between them of over 0.2 eV (0.87 on average) were 58% off, and 86% had the right sign. So rev-vdW-DF2 missed our pass mark (0.2 eV and 25%, with differences under 50% off and 85% right in sign). RPBE met it. Trends between faces are barely tested. No measured case had a halogen, a precursor or a large ligand, or was on Mo or a silicide.", "A random 162 steps were searched again on PET-MAD alone, about three times as hard and from another seed. In rev-vdW-DF2 its top was over 0.1 eV lower (about 14% of a typical barrier) in 24, and that much higher in 11. Only 10 of the lower ones were converged saddles that lead to the products, and those were at most 0.5 eV lower.", "As a test of the program alone, VASP made r²SCAN+rVV10 single points on the same structures for 1099 steps of smaller fragments without spin. Its barriers differed from our DFT code's by a mean 0.004 eV (0.6% of their mean size), and by at most 0.03."], "outcome": "The top is a saddle that was converged on DFT's forces, with a negative curvature along its mode. DFT relaxations from its two sides gave the structures before and after it. Those could stop at 0.05 eV/Å, so either may be a shelf and no true minimum.", "top_above_the_reactants_eV": {"rev-vdW-DF2": 0.59, "r²SCAN+rVV10": 0.67, "optB88-vdW": 0.55, "RPBE": 0.59, "range": "0.12 eV, 20% of their mean size (0.12 eV without RPBE)"}, "top_above_the_free_molecule_eV": {"rev-vdW-DF2": -1.61, "r²SCAN+rVV10": -1.78, "optB88-vdW": -1.64, "RPBE": -0.9, "range": "0.88 eV, 59% of their mean size (0.17 eV without RPBE)", "signs": "agree"}, "reaction_energy_eV": {"rev-vdW-DF2": -0.97, "r²SCAN+rVV10": -1.01, "optB88-vdW": -0.95, "RPBE": -0.79, "range": "0.22 eV, 24% of their mean size (0.06 eV without RPBE)", "signs": "agree"}, "rates": {"about": "By transition-state theory, at kT/h over the highest in free energy of the top and the two sides, with no tunnelling, diffusion or count of equivalent paths. Where two fragments meet, a constant is per site, and is to be multiplied by both coverages. The adsorbate's atoms vibrate harmonically on a rigid slab, with imaginary modes and those under 50 cm⁻¹ raised to that, which understates the entropy of what is loosely bound.", "°C": [200, 300, 400], "forward": {"rev-vdW-DF2_zero_point_change_to_the_top_eV": -0.07, "rev-vdW-DF2_prefactor_over_the_top_at_300_°C_per_s": "9.5e+12", "log10_rate_constant_per_s": {"rev-vdW-DF2": [7.4, 8.4, 9.1], "r²SCAN+rVV10": [6.5, 7.7, 8.5], "optB88-vdW": [7.8, 8.7, 9.4], "RPBE": [7.4, 8.4, 9.1], "range": [1.3, 1.0, 0.9], "range_without_RPBE": [1.3, 1.0, 0.9]}}, "backward": {"rev-vdW-DF2_zero_point_change_to_the_top_eV": 0.02, "rev-vdW-DF2_prefactor_over_the_top_at_300_°C_per_s": "7.1e+12", "log10_rate_constant_per_s": {"rev-vdW-DF2": [-4.0, -1.0, 1.0], "r²SCAN+rVV10": [-5.4, -2.2, 0.1], "optB88-vdW": [-3.4, -0.6, 1.4], "RPBE": [-2.1, 0.5, 2.4], "range": [3.3, 2.7, 2.3], "range_without_RPBE": [2.0, 1.6, 1.3]}}, "from_the_gas": {"about": "Of an ideal gas that is trapped at every collision, and then either leaves or takes this step, on 15 sites a nm².", "collisions_per_site_and_s_at_10_Pa": [15000.0, 13000.0, 12000.0], "log10_chance_per_collision": {"rev-vdW-DF2": [0.0, 0.0, 0.0], "r²SCAN+rVV10": [0.0, 0.0, 0.0], "optB88-vdW": [0.0, 0.0, 0.0], "RPBE": [0.0, 0.0, 0.0], "range": [0.0, 0.0, 0.0], "range_without_RPBE": [0.0, 0.0, 0.0]}}}, "in_rev-vdW-DF2": {"apart": {"HCHO*": "C to 2 Mo; O to 2 Mo", "CH2*": "C to 3 Mo", "O*": "O to 4 Mo"}, "along_the_path": {"before": {"eV_against_the_top_on_the_structures_mesh": -0.58, "parting_C1–O4_Å": 1.44, "bonded": "C to 2 Mo; O to 2 Mo"}, "top": {"eV_against_the_top_on_the_structures_mesh": 0.0, "parting_C1–O4_Å": 2.01, "bonded": "C to 2 Mo; O to 2 Mo"}, "after": {"eV_against_the_top_on_the_structures_mesh": -0.94, "parting_C1–O4_Å": 2.63, "bonded": "C to 3 Mo; O to 2 Mo"}}, "at_the_top": {"bonds_to_the_slab_Å": {"C1–Mo(s)": [2.09, 2.51], "O4–Mo(s)": [2.01, 2.02]}, "own_bonds_Å": {"C1–H2": 1.1, "C1–H3": 1.1}, "bader_charge_e": -1.24, "bader_charges_e": {"C1": -0.37, "H2": 0.05, "H3": 0.04, "O4": -0.96}, "work_function_eV": {"clean": 4.27, "with_it": 4.26}, "d_band_centre_of_the_bonded_atoms_when_clean_eV": -0.13, "largest_move_of_a_slab_atom_Å": 0.13, "wavenumbers_cm-1": "390i 146 178 275 438 488 498 769 920 1288 2961 3047", "structure_Å": "C1 0.00 0.00 1.63; H2 0.77 -0.59 2.14; H3 -0.80 0.30 2.32; O4 -0.94 -1.71 1.17; Mo(s) -0.90 -0.74 -0.59; Mo(s) 0.76 1.19 0.09; Mo(s) -0.12 -3.20 0.09"}}, "notes": ["No barrier was sought between the gas and its adsorbed state."], "run_times": ["a search for a fragment's poses with the learned potential PET-MAD (88 atoms): 159 s on 16 vCPUs (Intel Xeon).", "a search for a step's saddles with the learned potential PET-MAD (88 atoms): 814 s on 16 vCPUs (Intel Xeon).", "rev-vdW-DF2 search for a saddle and its ends in our DFT code, with the learned potential PET-MAD choosing the steps, 2 runs (88 atoms): 745 to 4,458 s each on 16 vCPUs (AMD EPYC, Intel Xeon).", "rev-vdW-DF2 relaxation of a slab in our DFT code (84 atoms): 71 s on 16 vCPUs (Intel Xeon).", "rev-vdW-DF2 single point on a slab in our DFT code, with a search for lower electronic states, 3 runs (84 to 88 atoms): 55 to 1,578 s each on 16 vCPUs (AMD EPYC, Intel Xeon).", "r²SCAN+rVV10 single point on a slab in our DFT code, with a search for lower electronic states, 2 runs (84 to 88 atoms): 183 to 211 s each on 16 vCPUs (AMD EPYC).", "optB88-vdW single point on a slab in our DFT code, with a search for lower electronic states, 2 runs (84 to 88 atoms): 81 to 178 s each on 16 vCPUs (Intel Xeon).", "RPBE single point on a slab in our DFT code, with a search for lower electronic states, 2 runs (84 to 88 atoms): 168 to 204 s each on 16 vCPUs (Intel Xeon).", "searches for saddles and their ends with a learned potential, and not DFT (88 atoms): 9 s on one shared H100.", "rev-vdW-DF2 force constants of an adsorbate by finite differences in our DFT code (88 atoms): 443 s on 16 vCPUs (AMD EPYC)."]}